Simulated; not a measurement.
{"formula": "Hf4AlSi4", "space_group": "C2/m", "property": "surface energy and work function", "of": {"face": "(1 1 -2)", "termination": "half a plane of Al, with Si at 0.39 Å beneath it as cut"}, "method": {"name": "r²SCAN on a slab", "program": "dft", "known_error": "In our r²SCAN tests, work functions were 0.2 eV too low on average and up to 0.7 (37 faces of 16 crystals), and five elements' mean surface energies within 21% of measurement; compounds' are untested."}, "notes": ["The surface stress is rough: in our test on one face of a metal, it went from 0.8 to 1.9 N/m with the mesh and the thickness.", "The cut leaves half of one plane on each side, and a face that ends in a whole plane can have very different values.", "The cut breaks 19.0 Hf–Si (2.71 to 2.89 Å), 9.5 Hf–Hf (3.34 to 3.41 Å), 7.6 Hf–Al (2.96 to 3.23 Å), 3.8 Al–Si (2.49 Å) and 3.8 Si–Si (2.39 Å) bonds per nm², for the two new faces together.", "The slab is bare and stoichiometric. A learned potential (PET-OMat) chose its cut and starting positions, from which r²SCAN relaxed it. A reconstruction may have been missed, and no other thickness was tried.", "The values leave out spin–orbit coupling."], "structure": {"cell": {"a": 9.677, "b": 3.775, "c": 8.878, "beta": 111.68}, "sites": [["Hf", "4i", 0.1067, 0, 0.387], ["Hf", "4i", 0.2524, 0, 0.8422], ["Al", "2a", 0, 0, 0], ["Si", "4i", 0.3819, 0, 0.3891], ["Si", "4i", 0.4566, 0, 0.1606]], "relaxed_in": "r²SCAN", "starting_structure": "a guess, made by putting other elements into another crystal's structure, and relaxing or resizing it with learned potentials", "slab": {"atoms": 72, "thickness_A": 11.5, "surface_cell": {"a": 10.13, "b": 10.39, "gamma": 93.4}}}, "values": {"surface_energy_J_per_m2": 1.54, "work_function_eV": 4.27, "tensile_surface_stress_averaged_over_directions_N_per_m": 2.0, "outer_atoms_move_out_from_slab_middle_A": {"Al": -0.11}}, "ground_state": {"method": "r²SCAN", "program": "dft", "energy_above_hull_meV_per_atom": 5, "magnetic_order": "none"}, "notes_on_the_results": {"notes": ["Another cut of this face gives 1.55 J/m², as the mean of its two sides."]}, "run_times": {"this_property": ["The learned potential PET-OMat, first guess at the structure, which DFT may not use (9 atoms): 9 s on 4 vCPUs (AMD EPYC).", "The learned potential PET-OMat, screening and relaxations of candidate slabs, 3 runs (at most 112 atoms): from 30 s (1 face) to 4.3 min (15 faces) on 16 vCPUs (AMD EPYC), summing to 5.3 min.", "r²SCAN relaxation in a fixed cell, 5 runs (cell with vacuum): from 66 s (36 atoms, 35 k-points, 5 steps) to 97 s (72 atoms, 16 k-points, 4 steps) on 16 vCPUs, summing to 6.8 min.", "r²SCAN single point, 10 runs: from 45 s (9 atoms, 1,470 k-points) to 2.5 min (54 atoms, 42 k-points, cell with vacuum) on 16 vCPUs, summing to 15 min.", "Together these used 7.2 vCPU-hours.", "These runs were for 5 cuts of its faces together."]}}